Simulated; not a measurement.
{"formula": "EuYPb6", "space_group": "P4/mmm", "property": "Mössbauer parameters", "of": {"nucleus": "151Eu"}, "method": {"name": "r²SCAN", "program": "dft", "known_error": "In our tests its isomer shifts missed 26 measured ones by 1.3 mm/s on average, of a range of 14."}, "notes": ["The parameters are for atoms at rest. Velocities are for the γ ray of 21.54 keV. The coupling is eQVzz, for the ground level's tabulated quadrupole moment Q of +903 mb (Stone, IAEA, INDC(NDS)-0833, 2021).", "The isomer shift is against EuF₃, from the density at the nucleus by a straight line that is fitted to the measured shifts of 26 sites. It spreads the shifts of Eu(II) about half as widely again as they are measured. For Eu(III) it has held only in oxides and a fluoride. Beside Cl and Br, r²SCAN left that ion partly divalent, and its shift 4 mm/s too low. We haven't compared this nucleus's calculated couplings with measured ones.", "Spin–orbit coupling is left out, which can move the gradients at and beside Eu and Pb. In our tests it moved some heavy elements' by next to nothing, and Bi's in Bi₂Se₃ by over half.", "The gradients are those of the magnetic state, whose order, uneven filling of the orbitals or slight distortion can give a site a gradient or an asymmetry that the structure's symmetry forbids.", "In a metal, Eu that is really trivalent or of intermediate valence can come out too nearly divalent, with a shift that is several mm/s too low.", "The remaining notes are on the crystal's structure and ground state.", "r²SCAN puts Eu's filled 4f levels too high, which narrows the gap of a compound of divalent Eu or closes it, and its volume can be 5% too small.", "r²SCAN can choose the wrong magnetic order in a metal."], "caution": "Some of these results are doubtful; see the notes after them.", "structure": {"cell": {"a": 4.884, "c": 9.826}, "sites": [["Eu", "1a", 0, 0, 0], ["Y", "1b", 0, 0, 0.5], ["Pb", "1c", 0.5, 0.5, 0], ["Pb", "1d", 0.5, 0.5, 0.5], ["Pb", "4i", 0, 0.5, 0.2541]], "relaxed_in": "r²SCAN", "starting_structure": "a guess, made by putting other elements into another crystal's structure, and relaxing or resizing it with learned potentials"}, "values": {"sites": {"Eu": {"isomer_shift_mm_per_s": -10.2, "quadrupole_coupling_mm_per_s": 2.98, "Vzz_1e21_V_per_m2": 2.37, "asymmetry": 0.01, "Vzz_axis": "along c"}}}, "ground_state": {"method": "r²SCAN", "program": "dft", "energy_above_hull_meV_per_atom": 4, "magnetic_order": "antiferromagnetic"}, "notes_on_the_results": {"notes": ["At Eu, a coarser mesh of k-points changes the quadrupole coupling by 0.24 mm/s.", "No hyperfine field is given, since in our tests at Eu and Gd its contact part was 3 to 8 times the whole measured field.", "The remaining notes are on the crystal's structure and ground state.", "Spin–orbit coupling takes the ground state's density of states at the Fermi level from 0.65 to 0.95 per eV per atom. So large a change may come from a sharp peak, and is then unreliable."]}, "run_times": {"this_property": ["r²SCAN single point with electric field gradients, 2 runs (16 atoms, spin-polarised): 39 s (192 k-points) and 77 s (400 k-points) on 16 vCPUs (Intel Xeon)."]}}